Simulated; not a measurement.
{"reaction": "[WO(OH)₃(H₂O)₂] + e⁻ ⇌ [W(OH)₅(H₂O)]⁻", "what": "Reduction of W(V) with only water's ligands, at a net charge of 0, to W(IV), with no proton", "about": "An equilibrium in water at 25 °C and infinite dilution, of the sort that decides what wet etches, cleans and polishes dissolve and keep in solution. A complex here has one central atom, and is given in its lowest form found, with whatever number of bound waters that has. Ions and ligands are crossed to fill series, so many of these species would really precipitate, polymerise or react further, or form too slowly to be seen, and none of that is considered.", "series": ["Reduction of M(V) with only water's ligands, at a net charge of 0, to M(IV), with no proton", "Reduction of W(V) with only water's ligands, at a net charge of q, to W(IV), with no proton"], "method": {"solvent": "There are two models of the water, both inside a continuum. The fuller one gives each solute 12 explicit outer waters, beyond any that are bound to its centre. The other has no outer waters. The continuum has no hydrogen bonds, and hydrates small or highly charged ions too weakly, so without outer waters a reaction that neutralises charge is often too favourable by many powers of ten.", "structures": "The learned potential OrbMol-v2, with a cheap continuum and corrections from DFT, searched the number of bound waters, the donors, the protons' places, the shape and the conformation. The lowest forms were then relaxed in B3LYP-D4 by PySCF, in C-PCM water with SMD's radii, with def2-SVP on H to F, def2-TZVP on heavier atoms (less the main groups' f functions), and diffuse functions on N, chalcogens and halogens. They were ranked by their free energy in ωB97M-V, the main method, less 8 kJ/mol for each bound water, which is our estimate of its gain from outer waters. The lowest was given outer waters, as were any close second and any likely form with one or two more bound waters, which may last only among outer ones. The lowest of those was then taken, by that method and the potential's vibrations, or by DFT's own where those were in doubt. It's used in every method. The model with no outer waters uses the form from which that cluster was begun, which needn't be its own lowest. Except under its clusters, a species is described below as it is with no outer waters.", "outer_waters": "The learned potential searched about 250 arrangements of the outer waters on that form, and B3LYP-D4 relaxed the whole of the likeliest cluster in which the solute keeps its protons and ligands. Its vibrations are from one-sided differences of DFT's forces, less the potential's estimate of their anharmonic error. A solute X has the chemical potential of X(H₂O)₁₂, less that of (H₂O)₁₂ at a twelfth of the liquid's concentration. One minimum so stands for the liquid's many arrangements. Bound waters may come off as it relaxes, which leaves more than 12 outer ones, and those further ones are subtracted at water's own chemical potential. The solute's conformation isn't searched again among the waters, so it may keep an inner hydrogen bond that they would really open. A free ligand, or an ion with only water's ligands, usually has the mean of two or three independent searches. Any CCSD(T) value with outer waters is ωB97M-V's, plus what CCSD(T) changes in the reaction without them, in which each proton is for this counted as H₃O⁺ less H₂O. There is none if a species has another form among the waters.", "free_energies": "All methods share the terms for nuclear motion: a rigid rotor with B3LYP-D4's unscaled harmonic vibrations, from differences of its forces, with Grimme's free-rotor entropy for modes under about 100 cm⁻¹. Small imaginary wavenumbers, which waters' nearly free turns often give, count as real. The terms include the spin's multiplicity and the symmetry number, which for a complex and its clusters is that of its donors on the nearest ideal polyhedron, halved if it's chiral and its ligand isn't. A linear complex has the whole molecule's, if that is larger. Other forms, conformers and orbital degeneracy aren't counted. Solutes are at 1 mol/L, and water is the pure liquid.", "stand_ins": "So it searched again, with a closed-shell element standing in for the centre, for the outer waters of [WO(OH)₃(H₂O)₂], and for the forms and outer waters of [W(OH)₅(H₂O)]⁻. DFT relaxed both results with the real element, and the second was taken if it was clearly lower or a new form.", "energies": "Final energies are single points by PySCF, in the def2-TZVPD basis with density fitting, in SMD's continuum of water at 25 °C, with SMD18's radii for Br and I and at least 2 Å for each metal. Elements past Kr have def2's scalar-relativistic core potentials, and there is no other relativity, no spin–orbit coupling and no counterpoise correction. The second continuum is C-PCM, with 1.2 times the van der Waals radii (1.32 Å for H, and at least 2.4 Å for metals) and no surface tensions. The values in a vacuum are on the same structures. There most ions with two or more negative charges don't bind their last electrons, which only the basis holds in. Open shells are unrestricted. Several fillings of the centre's open shell were tried where its levels lie close.", "water": "With outer waters, a water molecule's chemical potential is the step from (H₂O)₁₂ to (H₂O)₁₃, by the means of about 16 searches of each. Without them, it's that of one molecule in the continuum, at 55.34 mol/L.", "protons": "With outer waters, the proton's chemical potential is calculated, as the step from (H₂O)₁₂ to H⁺(H₂O)₁₂. Without them it isn't calculated: its hydration free energy is −1112.5 kJ/mol, which Tissandier and colleagues derived from measurements (as given by Kelly, Cramer and Truhlar, J. Phys. Chem. B 111, 408).", "electrons": "The electron is at the standard hydrogen electrode, with H₂ gas at 1 bar calculated in the same method.", "properties": "Charges, spins and Wiberg's bond orders are of ωB97M-V's orbitals in SMD, in intrinsic atomic orbitals that are built on the free atoms' Hartree–Fock orbitals. The frontier levels are that calculation's too, where the lowest empty one is often a diffuse state, and the dipole is about the centre of mass.", "tests": "Of 464 species that were searched again with twice the starts, 13 came out over 14 kJ/mol lower with outer waters, which is 2.5 powers of ten in a constant, and 13 as much higher. The largest fall was 25 kJ/mol. Of 925 searches of outer waters on ions that had several, 1 ended over 25 kJ/mol above their middle one, or the lower of two. Such a stray is left out, but wouldn't be noticed in a complex with a ligand, which nearly always has only one. In 189 reactions with no outer waters, ωB97M-V/def2-QZVPPD was 2.9 kJ/mol from the main method on average (4.2% of their free energies' mean size). In 189 reactions with no outer waters, ωB97M-V by Psi4 was 0.9 kJ/mol from the main method on average (1.3% of their free energies' mean size).", "runs": "The runs below include those on rival forms, whose warnings needn't apply to the forms that are used."}, "results": [{"model": "with 12 outer waters", "equation": "[WO(OH)₃(H₂O)₂] + e⁻ ⇌ [W(OH)₅(H₂O)]⁻", "known_error": "Against 76 potentials that were measured, or follow from measured constants, ωB97M-V's values with 12 outer waters were 0.20 V off on average (34% of their mean size), with a mean error of +0.12. The other methods' average misses were: PBE0-D3(BJ) 0.19, r²SCAN-D4 0.31, CCSD(T) 0.08 (on 12). Between like-charged cases that differ only in the ion or the ligand, the 104 changes were off by 35% of their measured mean size, and 96% of the 83 of 0.2 V or more had the right sign. Within one oxidation state, the 46 changes were off by 14% of their measured mean size, and 100% of the 35 of 0.2 V or more had the right sign. The check of ωB97M-V, whose marks were 0.3 V, 50% and 85%, was passed. For the 5 with this case's charges, the mean error was +0.05, with a standard deviation of 0.33. For the 47 with only water's ligands, the mean error was +0.14, with a standard deviation of 0.27. Too few have this ion to give an error for those.", "scatter": "Independent searches of one solute's outer waters scatter by about 6 kJ/mol, which here is a standard deviation of about 0.06 in the value.", "standard potential against the hydrogen electrode, in V": {"ωB97M-V": -1.29, "PBE0-D3(BJ)": -1.26, "r²SCAN-D4": -1.46}, "agreement": "The 3 methods agree in sign, and span 0.20, or 16% of ωB97M-V's value. They share the structures and the model of the water, whose errors aren't in that spread."}, {"model": "with no outer waters", "equation": "[WO(OH)₃(H₂O)₂] + e⁻ ⇌ [W(OH)₅(H₂O)]⁻", "known_error": "Against 76 potentials that were measured, or follow from measured constants, ωB97M-V's values with no outer waters were 0.47 V off on average (83% of their mean size), with a mean error of +0.43. The other methods' average misses were: PBE0-D3(BJ) 0.36, r²SCAN-D4 0.27, LC-ωPBE-D3(BJ) 0.44, CCSD(T) 0.29 (on 12). Between like-charged cases that differ only in the ion or the ligand, the 104 changes were off by 29% of their measured mean size, and 99% of the 83 of 0.2 V or more had the right sign. Within one oxidation state, the 46 changes were off by 18% of their measured mean size, and 100% of the 35 of 0.2 V or more had the right sign. The check of ωB97M-V, whose marks were 0.3 V, 50% and 85%, was missed. For the 5 with this case's charges, the mean error was +0.32, with a standard deviation of 0.23. For the 47 with only water's ligands, the mean error was +0.43, with a standard deviation of 0.37. Too few have this ion to give an error for those.", "standard potential against the hydrogen electrode, in V": {"ωB97M-V": -1.32, "PBE0-D3(BJ)": -1.56, "r²SCAN-D4": -1.71, "LC-ωPBE-D3(BJ)": -1.44}, "agreement": "The 4 methods agree in sign, and span 0.39, or 30% of ωB97M-V's value. They share the structures and the model of the water, whose errors aren't in that spread.", "in_another_continuum": {"ωB97M-V in C-PCM": -1.34}}], "species": [{"species": "[WO(OH)₃(H₂O)₂]", "spin": "doublet", "spins_tried": ["doublet"], "ωB97M-V_⟨S²⟩": 0.754, "coordination_number": 6, "shape": "distorted octahedral", "opposite_each_other": ["H₂O and O", "H₂O and OH", "OH and OH"], "bonds_to_the_centre": [{"donor": "O", "B3LYP-D4_lengths_Å": [1.729], "ωB97M-V_bond_orders": [1.73]}, {"donor": "OH", "B3LYP-D4_lengths_Å": [1.953, 1.985, 1.991], "ωB97M-V_bond_orders": [0.77, 0.68, 0.67]}, {"donor": "H₂O", "B3LYP-D4_lengths_Å": [2.185, 2.422], "ωB97M-V_bond_orders": [0.32, 0.18]}], "ωB97M-V_charges_e": {"W": 1.91, "O": -0.72, "OH, on average": -0.5, "H₂O, on average": 0.16}, "ωB97M-V_spin_on_the_centre": 0.96, "most_positive_proton": {"on": "O", "ωB97M-V_charge_e": 0.447, "B3LYP-D4_bond_length_Å": 0.973}, "ωB97M-V_levels_eV": {"highest filled": -7.814, "lowest empty": 0.632}, "ωB97M-V_dipole_D": 13.62, "symmetry_number": 1, "searched": {"relaxations by the learned potential": 264, "constitutions ranked by DFT": 16}, "B3LYP-D4_harmonic_wavenumbers_cm⁻¹": "103 135 153 158 170 175 200 203 216 239 256 270 287 298 348 369 377 443 524 540 561 608 683 744 799 862 934 1563 1590 3716 3750 3752 3764 3774 3786 3831", "B3LYP-D4_atoms_Å": "W 0.000 0.000 0.000; O -0.368 -1.094 1.288; O 0.300 1.730 0.938; O 0.020 -1.163 -1.609; O 2.149 -0.389 0.076; O 0.859 1.450 -1.740; O -1.755 0.662 -0.545; H 2.747 0.354 0.271; H 1.368 1.011 -2.441; H -2.050 1.464 -0.084; H 1.411 2.186 -1.431; H 1.202 1.909 1.249; H 2.541 -0.874 -0.671; H -0.768 -1.124 -2.173", "its_clusters_with_outer_waters": [{"hydrogen_bonds_given_to_the_outer_waters": 7, "hydrogen_bonds_taken_from_them": 5, "ωB97M-V_charge_on_them_e": 0.14, "B3LYP-D4_bonds_to_the_centre_Å": {"O": [1.739], "OH": [1.958, 1.996, 2.005], "H₂O": [2.163, 2.355]}}, {"hydrogen_bonds_given_to_the_outer_waters": 7, "hydrogen_bonds_taken_from_them": 6, "ωB97M-V_charge_on_them_e": 0.01, "B3LYP-D4_bonds_to_the_centre_Å": {"O": [1.724], "OH": [1.959, 2.006, 2.019], "H₂O": [2.142, 2.411]}}], "the_first_cluster's_B3LYP-D4_atoms_Å": "W 0.000 0.000 0.000; O -0.070 -0.627 1.620; O 0.106 1.958 0.375; O -0.093 -1.688 -1.078; O 2.157 -0.131 -0.091; O 0.515 0.831 -2.143; O -1.884 0.241 -0.474; H 2.680 0.708 -0.239; H 0.901 0.199 -2.801; H -2.310 1.078 -0.173; H 1.035 1.670 -2.218; H 0.900 2.252 0.875; H 2.488 -0.798 -0.756; H 0.748 -2.125 -1.291; O 1.807 3.223 -2.298; H 2.009 3.597 -3.169; H 1.022 3.724 -1.940; O 3.513 2.127 -0.494; H 3.002 2.609 -1.191; H 4.426 2.062 -0.813; O -0.370 4.170 -1.075; H -1.185 4.030 -1.603; H -0.297 3.354 -0.509; O -2.760 3.474 -2.399; H -2.581 2.593 -2.815; H -3.365 3.944 -2.992; O -1.271 -1.424 -4.573; H -1.634 -0.585 -4.214; H -1.544 -2.090 -3.896; O -3.269 2.579 0.173; H -2.749 3.138 0.771; H -3.171 3.000 -0.712; O -2.045 0.942 -3.173; H -2.273 0.543 -2.303; H -1.083 1.085 -3.029; O 1.339 -0.941 -4.041; H 1.750 -0.554 -4.828; H 0.408 -1.185 -4.305; O 2.713 -1.983 -1.919; H 3.586 -2.361 -2.103; H 2.348 -1.677 -2.783; O 2.324 2.726 1.956; H 2.286 1.884 2.465; H 2.923 2.550 1.202; O 1.916 0.347 3.360; H 2.659 -0.275 3.324; H 1.226 -0.054 2.786; O -1.985 -2.990 -2.420; H -1.297 -2.527 -1.863; H -1.735 -3.925 -2.407"}, {"species": "[W(OH)₅(H₂O)]⁻", "spin": "triplet", "spins_tried": ["triplet", "singlet"], "ωB97M-V_⟨S²⟩": 2.007, "coordination_number": 6, "shape": "distorted octahedral", "opposite_each_other": ["H₂O and OH", "OH and OH", "OH and OH"], "bonds_to_the_centre": [{"donor": "OH", "B3LYP-D4_lengths_Å": [1.958, 1.998, 1.999, 2.091, 2.094], "ωB97M-V_bond_orders": [0.8, 0.69, 0.69, 0.53, 0.52]}, {"donor": "H₂O", "B3LYP-D4_lengths_Å": [2.318], "ωB97M-V_bond_orders": [0.24]}], "ωB97M-V_charges_e": {"W": 1.71, "OH, on average": -0.57, "H₂O": 0.14}, "ωB97M-V_spin_on_the_centre": 1.84, "most_positive_proton": {"on": "O", "ωB97M-V_charge_e": 0.431, "B3LYP-D4_bond_length_Å": 0.972}, "ωB97M-V_levels_eV": {"highest filled": -6.471, "lowest empty": 0.752}, "ωB97M-V_dipole_D": 8.77, "symmetry_number": 4, "searched": {"relaxations by the learned potential": 1147, "constitutions ranked by DFT": 54}, "B3LYP-D4_harmonic_wavenumbers_cm⁻¹": "96 105 122 130 153 157 182 183 194 203 208 224 277 353 418 433 447 459 486 505 549 587 609 695 697 757 759 788 1554 3732 3736 3748 3750 3792 3797 3815", "B3LYP-D4_atoms_Å": "W 0.000 0.000 0.000; O -2.070 -0.197 0.220; O 2.072 0.241 -0.183; O 0.051 0.303 1.934; O -0.255 -0.382 -2.272; O 0.285 -1.975 -0.116; O -0.160 1.858 -0.717; H -0.530 -2.482 -0.265; H 0.693 2.300 -0.860; H 0.948 0.442 2.282; H 0.314 -1.090 -2.617; H -2.529 -0.355 -0.617; H 2.552 -0.597 -0.121; H -0.048 0.408 -2.799", "its_clusters_with_outer_waters": [{"hydrogen_bonds_given_to_the_outer_waters": 5, "hydrogen_bonds_taken_from_them": 8, "ωB97M-V_charge_on_them_e": -0.4, "B3LYP-D4_bonds_to_the_centre_Å": {"OH": [1.947, 1.987, 2.011, 2.107, 2.116], "H₂O": [2.304]}}, {"hydrogen_bonds_given_to_the_outer_waters": 7, "hydrogen_bonds_taken_from_them": 8, "ωB97M-V_charge_on_them_e": -0.41, "B3LYP-D4_bonds_to_the_centre_Å": {"OH": [1.975, 1.997, 2.037, 2.096, 2.106], "H₂O": [2.213]}}], "the_first_cluster's_B3LYP-D4_atoms_Å": "W 0.000 0.000 0.000; O -2.063 -0.232 0.360; O 2.079 0.185 -0.348; O 0.245 0.179 1.923; O -0.285 -0.283 -2.269; O 0.283 -1.981 -0.208; O -0.414 1.878 -0.500; H -0.531 -2.526 -0.304; H 0.254 2.403 -0.989; H 1.163 0.395 2.184; H 0.440 -0.848 -2.631; H -2.259 -1.002 0.913; H 2.462 -0.686 -0.532; H -0.369 0.518 -2.852; O -3.272 1.943 1.403; H -2.814 1.134 1.043; H -3.295 2.549 0.647; O -0.719 1.910 -3.781; H -1.537 2.161 -3.271; H -0.991 1.798 -4.704; O 1.562 -2.261 -2.600; H 1.195 -3.008 -3.096; H 1.169 -2.336 -1.694; O -1.846 -3.722 -0.783; H -1.168 -4.400 -1.002; H -2.047 -3.257 -1.624; O -3.886 -0.035 -1.567; H -3.228 -0.148 -0.821; H -3.583 -0.695 -2.222; O -2.359 -2.015 -2.943; H -2.279 -2.262 -3.876; H -1.611 -1.398 -2.768; O 3.340 1.738 -2.063; H 2.860 1.124 -1.426; H 3.503 1.205 -2.855; O 0.276 -5.530 -1.088; H 0.926 -5.039 -0.527; H 0.670 -5.543 -1.973; O 1.876 -3.993 0.579; H 1.376 -3.164 0.348; H 2.774 -3.848 0.246; O -2.631 2.426 -1.957; H -3.156 1.593 -1.905; H -1.876 2.263 -1.331; O 3.053 0.953 2.010; H 3.650 0.263 2.334; H 2.795 0.661 1.087; O 1.182 3.405 -2.330; H 0.597 2.974 -2.986; H 1.995 2.845 -2.311"}], "run_times": ["a search by a learned potential (OrbMol-v2, with a cheap continuum), with single points by B3LYP-D4 in C-PCM water in PySCF, 4 runs (3 to 14 atoms): 18 to 159 s each on 8 vCPUs (AMD EPYC, Intel Xeon).", "relaxation of the likeliest forms by B3LYP-D4 in C-PCM water, in PySCF, 6 runs (11 to 14 atoms): 282 to 397 s each on 8 vCPUs (AMD EPYC, Intel Xeon).", "a search by a learned potential (OrbMol-v2, with a cheap continuum), with single points and forces by B3LYP-D4 in C-PCM water in PySCF, 4 runs (14 to 17 atoms): 131 to 284 s each on 8 vCPUs (AMD EPYC, Intel Xeon).", "relaxation of the likeliest forms by B3LYP-D4 in C-PCM water, in PySCF, 4 runs (3 to 11 atoms): 17 to 215 s each on 4 vCPUs (AMD EPYC, Intel Xeon).", "vibrations by B3LYP-D4 in C-PCM water, in PySCF, 5 runs (2 to 11 atoms): 5 to 345 s each on 4 vCPUs (AMD EPYC).", "def2-TZVPD single points in PySCF, in four functionals in SMD water, and in ωB97M-V also in C-PCM and a vacuum, 14 runs (2 to 14 atoms): 5 to 410 s each on 4 vCPUs (AMD EPYC, Intel Xeon).", "vibrations by B3LYP-D4 in C-PCM water, in PySCF, 2 runs (14 atoms): 213 to 214 s each on 16 vCPUs (AMD EPYC).", "a search of outer waters by a learned potential (OrbMol-v2, with a cheap continuum), 8 runs (47 to 50 atoms): 430 to 1,064 s each on 32 vCPUs (AMD EPYC, Intel Xeon).", "relaxation with outer waters by B3LYP-D4 in C-PCM water, in PySCF, 16 runs (47 to 50 atoms): 689 to 2,383 s each on 16 vCPUs (AMD EPYC, Intel Xeon).", "a search of outer waters by a learned potential (OrbMol-v2, with a cheap continuum), with a closed-shell stand-in for the centre, 8 runs (47 to 50 atoms): 618 to 1,355 s each on 32 vCPUs (AMD EPYC, Intel Xeon).", "def2-TZVPD single points in PySCF, in three functionals in SMD water, 8 runs (47 to 50 atoms): 937 to 1,819 s each on 16 vCPUs (AMD EPYC, Intel Xeon).", "vibrations with outer waters by B3LYP-D4 in C-PCM water, in PySCF, 12 runs (50 atoms): 1,058 to 2,835 s each on 32 vCPUs (AMD EPYC, Intel Xeon).", "a search by a learned potential (OrbMol-v2, with a cheap continuum and a closed-shell stand-in for the centre), with single points and forces by B3LYP-D4 in C-PCM water in PySCF, 4 runs (11 to 14 atoms): 75 to 223 s each on 8 vCPUs (AMD EPYC, Intel Xeon).", "relaxation by B3LYP-D4 in C-PCM water, in PySCF (2 atoms): 17 s on 4 vCPUs (AMD EPYC)."]}